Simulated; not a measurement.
{"formula": "Sr2NiNbO6", "space_group": "I4/m", "property": "orbital make-up of the electronic states", "method": {"name": "r²SCAN+U (U = 2.4 eV on Ni), with Löwdin's projections of the states", "program": "our DFT code", "known_error": "In our tests on eleven compounds of Cr to Ni, VASP's U, which acts on other orbitals than our DFT code's, gave the d states 1 to 9 points more of the valence edge, in one made the lowest empty state another band's, and moved the d states' centre up by up to 0.4 eV and the anion's p down by up to 0.6 in the five where those were compared, while another choice of orbitals often changes a share by 10 to 60% of itself."}, "notes": ["Our DFT code projects the states on free atoms' orbitals, made orthogonal by Löwdin's method, and our own script averages over energy, so counts and shares are approximate.", "A shell's centre is the mean energy of the middle 80% of its filled states, over all its element's atoms, and its marks are the means around their 10% and 90% points. Its count includes its share of the bonds, so a formally empty shell has one too.", "What a shell has below the lowest energy that is counted, as in the 2s bands of N, O and F, is left out, so its count can be short.", "Energies are from the Fermi level, and states are counted down to −12 eV. A shell may have gaps between its marks, so its centre is a mean and needn't be a level. Weight in a distant band can pull a mark far out, and the centre too.", "The U lowers the filled states of the shell that it acts on and raises the empty ones, so these figures depend on its size.", "Densities of states are of both spins, and are converged to about 5%, except beside narrow peaks and in dips. Those at the Fermi level are averaged over about 0.1 eV, so beside a steep edge they take in its tail.", "The rest of the states lies in shells that aren't named, such as most elements' outer s, or in no orbital, as between the atoms. Most metals' empty p shells aren't projected on, so their neighbours' counts and shares take in part of that weight.", "The empty d shell of Sr is projected on for the shares, and not for the counts.", "The d shell of Sr is wide enough to take in part of the neighbours' states, so its weight at the Fermi level can be too high.", "The remaining notes are on the crystal's structure and ground state.", "r²SCAN+U can choose the wrong magnetic order, or give one to a crystal that really has none."], "caution": "The crystal's structure or ground state is in some doubt; see the notes after the results.", "values": {"filled_shells": {"Ni 3d": {"electrons_per_atom": 8.0, "centre_eV": -3.64, "lower_mark_eV": -5.5, "upper_mark_eV": -1.2}, "Nb 4d": {"electrons_per_atom": 2.6, "centre_eV": -4.12, "lower_mark_eV": -5.6, "upper_mark_eV": -2.6}, "O 2p": {"electrons_per_atom": 5.1, "centre_eV": -2.64, "lower_mark_eV": -5.1, "upper_mark_eV": -0.9}}, "states_at_the_fermi_level_per_eV_per_atom": 0.092, "mean_states_per_eV_per_atom_in_ranges_from_the_fermi_level": {"−1.5 to 0 eV": 0.69, "−0.3 to 0 eV": 0.12, "0 to 0.3 eV": 0.071, "0 to 1.5 eV": 0.067}, "shares_at_the_fermi_level_percent": {"O 2p": 69, "Ni 3d": 24, "Nb 4d": 2, "the rest": 4}, "states_at_the_fermi_level_per_eV_per_atom_of_its_element": {"Sr 4d": 0.001, "Ni 3d": 0.22, "Nb 4d": 0.021, "O 2p": 0.11}}, "structure": {"cell": {"a": 5.453, "c": 8.112}, "sites": [["Sr", "4d", 0, 0.5, 0.25], ["Ni", "2a", 0, 0, 0], ["Nb", "2b", 0, 0, 0.5], ["O", "4e", 0, 0, 0.2571], ["O", "8h", 0.2145, 0.2768, 0]], "relaxed_in": "r²SCAN+U (U = 2.4 eV on Ni)", "starting_structure": "a calculated one, made by putting other elements into a structure from the Materials Project or the Crystallography Open Database and relaxing it with the learned potential PET-OMat"}, "ground_state": {"method": "r²SCAN+U", "program": "our DFT code", "energy_above_hull_meV_per_atom": 8, "magnetic_order": "ferromagnetic", "kind_of_order_is_decided_in_this_method": false}, "notes_on_the_results": {"notes": ["Within 1.5 eV of the Fermi level the density of states, per eV and atom and averaged over about 0.1 eV, is highest (1.44) at −0.90 eV. It stays above half of that from −2.12 to −0.73 eV, which reaches beyond those 1.5 eV. Within 1.5 eV of the Fermi level it is lowest (0.000) at the upper end of that range.", "The remaining notes are on the crystal's structure and ground state.", "The magnetic order is undecided, since the lowest states are too close to rank with confidence.", "The Ni ions lie on a symmetry axis and, by a rough count from the net moment, may have their d level partly filled, and no run started from a Jahn–Teller distortion that alternates from ion to ion. So r²SCAN+U could have missed a gap that needs such a distortion, or an order of the orbitals or charges.", "The electrons with a U may settle in several states, and this is the lowest that a search found in this cell.", "The crystal comes out as a metal with its U, which suits insulators: a U favours moments, and an order of charges or orbitals that would open a gap can be missed."]}, "run_times": {"this_property": ["Our DFT code, r²SCAN+U single point with density of states, 2 runs (10 atoms, 9×9×9 k-mesh, 16×16×16 k-mesh for the density of states, spin-polarised): 53 to 65 s each on 16 vCPUs (AMD EPYC).", "Of these, the runs added for the analysis of the shells (methods run: r²SCAN+U) used 17 vCPU-minutes.", "Of these, the runs added for the analysis of the Fermi level (methods run: r²SCAN+U) used 14 vCPU-minutes.", "A calculation may also rest on runs that weren't added for it."]}}